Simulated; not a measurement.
{"formula": "Zr2AuGa2", "space_group": "P4/mbm", "property": "orbital make-up of the electronic states", "method": {"name": "r²SCAN, with Löwdin's projections of the states", "program": "our DFT code", "known_error": "In our tests on 61 crystals, our DFT code and VASP agreed within 0.05 eV on a centre and 1 point on a share nine times in ten, but another choice of orbitals often changes a share by 10 to 60% of itself, and typically moves a centre by 0.1 eV, or by 0.3 for an early metal's d and 0.7 for a metal's p."}, "notes": ["Our DFT code projects the states on free atoms' orbitals, made orthogonal by Löwdin's method, and our own script averages over energy, so counts and shares are approximate.", "A shell's centre is the mean energy of the middle 80% of its filled states, over all its element's atoms, and its marks are the means around their 10% and 90% points. Its count includes its share of the bonds, so a formally empty shell has one too.", "Energies are from the Fermi level, and states are counted down to −12 eV, or −17 for Zr 4d, Ga 4s and Ga 4p. A shell may have gaps between its marks, so its centre is a mean and needn't be a level. Weight in a distant band can pull a mark far out, and the centre too.", "Densities of states are of both spins, and are converged to about 5%, except beside narrow peaks and in dips. Those at the Fermi level are averaged over about 0.1 eV, so beside a steep edge they take in its tail.", "The rest of the states lies in shells that aren't named, such as most elements' outer s, or in no orbital, as between the atoms. Most metals' empty p shells aren't projected on, so their neighbours' counts and shares take in part of that weight.", "These states are calculated without spin–orbit coupling, which would split Au 5d."], "values": {"filled_shells": {"Zr 4d": {"electrons_per_atom": 3.1, "centre_eV": -2.09, "lower_mark_eV": -6.2, "upper_mark_eV": -0.5}, "Au 5d": {"electrons_per_atom": 9.4, "centre_eV": -5.44, "lower_mark_eV": -6.5, "upper_mark_eV": -4.1}, "Ga 4s": {"electrons_per_atom": 1.1, "centre_eV": -7.31, "lower_mark_eV": -9.5, "upper_mark_eV": -3.1}, "Ga 4p": {"electrons_per_atom": 2.5, "centre_eV": -3.25, "lower_mark_eV": -7.1, "upper_mark_eV": -1.1}}, "states_at_the_fermi_level_per_eV_per_atom": 0.29, "mean_states_per_eV_per_atom_in_ranges_from_the_fermi_level": {"−1.5 to 0 eV": 0.52, "−0.3 to 0 eV": 0.38, "0 to 0.3 eV": 0.46, "0 to 1.5 eV": 0.56}, "shares_at_the_fermi_level_percent": {"Zr 4d": 67, "Ga 4p": 19, "Au 5d": 7, "Ga 4s": 3, "the rest": 5}, "states_at_the_fermi_level_per_eV_per_atom_of_its_element": {"Zr 4d": 0.48, "Au 5d": 0.096, "Ga 4s": 0.018, "Ga 4p": 0.13}}, "structure": {"cell": {"a": 6.617, "c": 4.2}, "sites": [["Zr", "4g", 0.1672, 0.6672, 0], ["Au", "2b", 0, 0, 0.5], ["Ga", "4h", 0.3665, 0.8665, 0.5]], "relaxed_in": "r²SCAN", "starting_structure": "a calculated one from the Alexandria database"}, "ground_state": {"method": "r²SCAN", "program": "our DFT code", "energy_above_hull_meV_per_atom": 5, "magnetic_order": "none"}, "notes_on_the_results": {"notes": ["Within 1.5 eV of the Fermi level the density of states, per eV and atom and averaged over about 0.1 eV, is highest (0.75) at +1.35 eV. Within 1.5 eV of the Fermi level it is lowest (0.29) at the Fermi level."]}, "run_times": {"this_property": ["Our DFT code, r²SCAN single point with density of states (10 atoms, 324 k-points, 1,600-point k-mesh for the density of states): 21 s on 16 vCPUs (AMD EPYC)."]}}